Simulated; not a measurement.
{"series": "Core levels after adsorption of the compounds MMe3 on β-Si₃N₄(0001) with 6.0 OH and 6.0 NH per nm²", "what_changes": "the central atom M", "about": "These values are gathered from the members' own records, and the series may have further members that aren't given here. A pair of members is compared in the methods that have both. The methods disagree on it if two put it in opposite orders, each by more than any stated margin, and it's otherwise too close to tell if one is within that margin. Signs are counted likewise. A percentage is null where the mean size is within the margin. Agreement between methods doesn't show that they're right.", "quantities": [{"quantity": "shift of the named atom's line from the free molecule's, in eV", "methods_and_checks": ["Plane-wave PAW DFT in VASP 6.6.1, as the difference of total energies with and without a core hole, corrected on a surface for the hole's periodic images. Each functional takes the same structure, which r²SCAN+rVV10 in our DFT code relaxed, mostly from a learned potential's proposal. Each element's binding energies are tied to one measured line, so the functionals' agreement on their size shows little, and it's their changes between members that test them. The runs have a frozen core, and on our test molecules r²SCAN's 2p shifts of Al, Si, P and S were on average 6 to 7% larger than all-electron PySCF's, by up to 0.6 eV, and some metals' were off by as large a share or more. A small shift whose initial- and final-state parts nearly cancel can be off by a larger one. A member with unlike atoms of an element gives the sort that its note names. Unless the quantity names an element, that atom can be of another element from one member to the next, as the one that binds comes first. Outside metals each face has its own zero, its vacuum level, so a change of binding energy between faces includes that of their potentials, and spectra wouldn't show it as it stands. Members can differ in their site and coverage, and their own records have the known errors."], "members": [{"member": "AlMe3", "note": "2p3/2 of Al in AlMe3, bonded to 3 C, and to O of the surface; counted from free AlMe3's Al bonded to 3 C; its sort is unchecked against measurements", "r²SCAN": -1.45, "HSE06": -1.48, "PBEsol": -1.51}, {"member": "GaMe3", "note": "2p3/2 of Ga in GaMe3, bonded to 3 C, and to O of the surface; counted from free GaMe3's Ga bonded to 3 C; its sort is unchecked against measurements", "r²SCAN": -1.17, "HSE06": -1.17, "PBEsol": -1.21}, {"member": "InMe3", "note": "3d5/2 of In in InMe3, bonded to 3 C, and to O of the surface; counted from free InMe3's In bonded to 3 C; its sort is unchecked against measurements", "r²SCAN": -0.99, "HSE06": -0.99, "PBEsol": -1.02}], "agreement": {"margin": 0.1, "all methods": {"on_each_member's_sign": {"agree": 3, "disagree": 0}, "on_each_pair's_order": {"agree": 3, "disagree": 0}}, "HSE06 against r²SCAN": {"on_each_member's_sign": {"agree": 3, "disagree": 0}, "on_each_pair's_order": {"agree": 3, "disagree": 0}, "mean_difference": -0.01, "mean_absolute_difference_as_percent_of_the_mean_size": 0.8, "mean_absolute_difference_in_changes_between_members_as_percent_of_their_mean_size": 6.5}, "PBEsol against r²SCAN": {"on_each_member's_sign": {"agree": 3, "disagree": 0}, "on_each_pair's_order": {"agree": 3, "disagree": 0}, "mean_difference": -0.0433, "mean_absolute_difference_as_percent_of_the_mean_size": 3.6, "mean_absolute_difference_in_changes_between_members_as_percent_of_their_mean_size": 6.5}}}, {"quantity": "C 1s binding energy from the clean face's vacuum level, in eV", "methods_and_checks": ["Plane-wave PAW DFT in VASP 6.6.1, as the difference of total energies with and without a core hole, corrected on a surface for the hole's periodic images. Each functional takes the same structure, which r²SCAN+rVV10 in our DFT code relaxed, mostly from a learned potential's proposal. Each element's binding energies are tied to one measured line, so the functionals' agreement on their size shows little, and it's their changes between members that test them. The runs have a frozen core, and on our test molecules r²SCAN's 2p shifts of Al, Si, P and S were on average 6 to 7% larger than all-electron PySCF's, by up to 0.6 eV, and some metals' were off by as large a share or more. A small shift whose initial- and final-state parts nearly cancel can be off by a larger one. A member with unlike atoms of an element gives the sort that its note names. Unless the quantity names an element, that atom can be of another element from one member to the next, as the one that binds comes first. Outside metals each face has its own zero, its vacuum level, so a change of binding energy between faces includes that of their potentials, and spectra wouldn't show it as it stands. Members can differ in their site and coverage, and their own records have the known errors."], "members": [{"member": "AlMe3", "note": "1s of C in AlMe3, bonded to 3 H and Al; its sort is unchecked against measurements", "r²SCAN": 288.48, "HSE06": 288.5, "PBEsol": 288.55}, {"member": "GaMe3", "note": "1s of C in GaMe3, bonded to 3 H and Ga; its sort is unchecked against measurements", "r²SCAN": 288.8, "HSE06": 288.81, "PBEsol": 288.86}, {"member": "InMe3", "note": "1s of C in InMe3, bonded to 3 H and In; its sort is unchecked against measurements", "r²SCAN": 288.75, "HSE06": 288.79, "PBEsol": 288.84}], "agreement": {"margin": 0.1, "all methods": {"on_each_member's_sign": {"agree": 3, "disagree": 0}, "on_each_pair's_order": {"agree": 2, "disagree": 0, "too_close_to_tell": 1}}, "HSE06 against r²SCAN": {"on_each_member's_sign": {"agree": 3, "disagree": 0}, "on_each_pair's_order": {"agree": 2, "disagree": 0, "too_close_to_tell": 1}, "mean_difference": 0.0233, "mean_absolute_difference_as_percent_of_the_mean_size": 0.0, "mean_absolute_difference_in_changes_between_members_as_percent_of_their_mean_size": 9.4}, "PBEsol against r²SCAN": {"on_each_member's_sign": {"agree": 3, "disagree": 0}, "on_each_pair's_order": {"agree": 2, "disagree": 0, "too_close_to_tell": 1}, "mean_difference": 0.0733, "mean_absolute_difference_as_percent_of_the_mean_size": 0.0, "mean_absolute_difference_in_changes_between_members_as_percent_of_their_mean_size": 9.4}}}]}